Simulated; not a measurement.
{"subject": "A step of wet etching: the Ge–Si bond of GeH₂(SiH₃)–SiH₃, attacked in water by water, helped by H₃PO₄, with 3 further water molecules", "context": "The cluster is a free molecule that stands for one site of SiGe, with no lattice to hold it. The etchant is met in hot phosphoric acid. Clusters and etchants are crossed systematically, so this needn't be a workable etch, and one step's rate isn't a film's etch rate.", "cluster_smiles": "[SiH3][GeH2:1][SiH3:2]", "etchant_smiles": "[OH2:3].OP(O)(O)=O", "numbered_atoms": "1 is the centre, 2 leaves it, and 3 or an atom like it attacks. Protons on N, O, S and halogens are free to move, so the names are of the starting forms.", "total_charge": 0, "method": {"search": "A learned potential (OrbMol-v2), with a correction for the solvent that we fitted to DFT, searched at random for the complexes, intermediates and saddles, with protons passing directly or by way of the other molecules. It kept only paths on which the named etchant breaks the named bond, though a water may bind the centre too, and which leave the cluster's other bonds whole. So an attack by another of the molecules, on another bond or on a capping group may be faster. Most of that search ran on a quicker network that we taught to copy the potential, which then refined the lowest. All structures are closed shells, so no path by way of radicals, or of the solid's own electrons and holes, was searched.", "structures_and_vibrations": "B3LYP-D4 in PySCF, in a C-PCM continuum of water with SMD's radii (but at least 2 Å for metals), then converged the lowest candidates, followed each saddle downhill to both its ends by relaxations in short steps, and gave the vibrations, by differences of its forces. Its basis is def2-SVP on H to F, and def2-TZVP on heavier atoms without the main groups' f functions, with diffuse functions on N, chalcogens and halogens. Every structure, vibration and energy here is from DFT or beyond. ", "energies": "Final energies are single points by PySCF, in the def2-TZVPD basis with density fitting, in SMD's continuum of water at 25 °C, with SMD18's radii for Br and I and at least 2 Å for each metal. Elements past Kr have def2's scalar-relativistic core potentials, and there is no other relativity, no spin–orbit coupling and no counterpoise correction. The second continuum is C-PCM, with 1.2 times the van der Waals radii (1.32 Å for H, and at least 2.4 Å for metals) and no surface tensions. The values in a vacuum are on the same structures. There most ions with two or more negative charges don't bind their last electrons, which only the basis holds in. CCSD(T) is a composite estimate of its basis limit in a vacuum, with ωB97M-V's solvation energy added: Hartree–Fock in quadruple zeta, MP2's correlation extrapolated from triple and quadruple zeta (both by PySCF), and Psi4's DLPNO-CCSD(T) less its local MP2 in triple zeta, with its normal cut-offs, but for a tight one on pairs and looser ones on triples. The bases are jun-cc-pV(n+d)Z for H, B to F and Al to Cl, cc-pwCVnZ for the d block, and aug-cc-pwCVnZ less its highest diffuse shell for the heavier p block, with core potentials from Cu on. The d block's outer cores and the heavier p block's d shells are correlated, and other cores are frozen. On 14 small reactions of ours, the local approximation was 0.014 eV (0.6% of their mean size) from canonical CCSD(T) on average, and at most 0.04 eV (3%), and bound every complex a little too weakly.", "charges_and_bond_orders": "Charges, Wiberg's bond orders (both in intrinsic atomic orbitals) and frontier levels are ωB97M-V's in SMD. Atoms are numbered by their lines in that point's own structure, and angles are in degrees.", "free_energies": "A free energy adds to each method's energy the zero-point and thermal terms of a rigid rotor and harmonic oscillator, with Grimme's free-rotor entropy for soft modes, at 1 mol/L. Each state is the lowest arrangement that was found for it, with no symmetry number or entropy of conformers, so values are for one bond. Changes of conformer and of hydrogen bonds, the moves of protons away from an intermediate's centre or within the reactants' and products' complexes, and a metal's uptake of water are all taken to be fast.", "barriers_and_rates": "The barrier is the largest rise in free energy along the path, from the separate reactants, their complex, or any intermediate that is reached before that rise's top. B3LYP-D4, with estimated thermal terms, judges which minima off the path are so reached. But where such a minimum seemed deep enough to raise the barrier, and its way in lay within about 30 kJ/mol of that top, ωB97M-V at 25 °C settles it for all methods. Every method's barrier is along the path that is lowest by ωB97M-V, which needn't be its own lowest. Rates are Eyring's, with no tunnelling or recrossing. The continuum is that of pure water at 25 °C at every temperature, which is a rough stand-in for a hot or concentrated bath, and its own entropy is counted in the energy. Bringing molecules together costs a gas's entropy here, so a barrier from the separate reactants probably grows too fast with temperature, by roughly 15 kJ/mol in 100 K, and these rates give no reliable activation energy."}, "known_errors": "These calculations missed their check against measurements, in every method. On 31 measured rates of molecules in water, ωB97M-V's barriers are 13 kJ/mol (17%) off on average, which is over a hundredfold in rate. It orders 49 of 53 clearly different pairs of molecules' rates rightly, but its differences are about as far off as the measured ones are large. Against 19 etch rates of Si, Ge and their compounds, each taken as one site's barrier, it's 27 kJ/mol (30%) off, and orders only 16 of 21 clear pairs rightly, so it doesn't predict selectivities. Its 22 activation energies are 30 kJ/mol (51%) too low on average. No molecule tested an oxidation, fluoride's attack on Si, or any bond of Si or Ge but Si–O, and nothing tested HfO₂, ZrO₂, a low-k film or any III–V compound but AlN. For bonds of Ge, ωB97M-V rightly makes SiGe slower than Si in TMAH, but with a barrier 40 kJ/mol (46%) too high. That of Ge in H₂O₂ is 57 (83%) too high, which wrongly makes it slower than Si there, though it really etches far faster. Water's own path also runs in such a bath, so a barrier above water's doesn't mean that this etchant slows the step. In our own tests, three new searches in place of the one, with an earlier and less thorough way of following them up, moved 102 barriers by 4 kJ/mol (6%) on average, 13 of them by over 10, and by at most 26. Converging and vibrating the structures again in a triple-zeta basis on every atom moved 21 smaller cases' barriers by 1.2 kJ/mol (1.4%) on average, and by at most 4. The forces leave out the grid's response. Adding it, on a finer grid, moved 34 structures' free energies by 0.3 kJ/mol on average (0.4% of a typical barrier), and by at most 3.", "separate_reactants": {"about": "The zero of every level is the cluster alone at 1 mol/L, and the etchant together with its waters at 1 mol/L, each in the continuum.", "cluster": {"centre": "Ge2", "centre's_charge": 0.05, "centre's_neighbours": [{"atoms": "Ge2–Si3", "group": "SiH₃, which leaves", "length_ang": 2.391, "bond_order": 1.0, "charge": 0.44}, {"atoms": "Ge2–Si1", "group": "SiH₃", "length_ang": 2.391, "bond_order": 1.0, "charge": 0.44, "angle_from_the_leaving_atom": 111}, {"atoms": "Ge2–H7", "group": "H", "length_ang": 1.545, "bond_order": 0.97, "charge": -0.07, "angle_from_the_leaving_atom": 109}, {"atoms": "Ge2–H8", "group": "H", "length_ang": 1.545, "bond_order": 0.97, "charge": -0.07, "angle_from_the_leaving_atom": 109}], "highest_filled_eV": -9.633, "lowest_empty_eV": 1.108}, "etchant_with_its_waters": {"molecules": "H₃PO₄ + 4 H₂O", "highest_filled_eV": -11.133}}, "mechanism": "direct: no adduct of the new group was found to lie on the path", "lowest_path_found": [{"point": "the reactants' complex", "molecules": "H₃PO₄ + GeSi₂H₈ + 4 H₂O", "free_energy_at_25_C_kJ_per_mol": {"ωB97M-V": 30.0, "PBE0-D3(BJ)": 30.1, "r²SCAN-D4": 31.9, "LC-ωPBE-D3(BJ)": 28.3, "ωB97M-V in C-PCM": 37.0}, "energy_without_thermal_terms_by_ωB97M-V_kJ_per_mol": -24.7, "centre": "Ge2", "centre's_charge": 0.05, "centre's_neighbours": [{"atoms": "Ge2–Si3", "group": "SiH₃, which leaves", "length_ang": 2.393, "bond_order": 1.0, "charge": 0.44}, {"atoms": "Ge2–Si1", "group": "SiH₃", "length_ang": 2.393, "bond_order": 1.0, "charge": 0.44, "angle_from_the_leaving_atom": 115}, {"atoms": "Ge2–H16", "group": "H", "length_ang": 1.549, "bond_order": 0.97, "charge": -0.08, "angle_from_the_leaving_atom": 108}, {"atoms": "Ge2–H17", "group": "H", "length_ang": 1.548, "bond_order": 0.97, "charge": -0.08, "angle_from_the_leaving_atom": 110}], "imaginary_modes_counted_as_real_per_cm": ["17i"]}, {"point": "saddle 1", "what": "Between the two ends of its descents, Ge2–O4 forms, Ge2–Si3 breaks and H28 moves from O11 to Si3.", "unstable_mode_per_cm": "1196i", "that_mode_mostly_changes": ["O11–H28", "Si3–H28"], "free_energy_at_25_C_kJ_per_mol": {"ωB97M-V": 207.1, "PBE0-D3(BJ)": 201.9, "r²SCAN-D4": 195.4, "LC-ωPBE-D3(BJ)": 210.8, "ωB97M-V in C-PCM": 215.8}, "energy_without_thermal_terms_by_ωB97M-V_kJ_per_mol": 160.3, "centre": "Ge2", "centre's_charge": 0.52, "centre's_neighbours": [{"atoms": "Ge2–Si3", "group": "SiH₃, which leaves", "length_ang": 3.142, "bond_order": 0.21, "charge": 0.05}, {"atoms": "Ge2–Si1", "group": "SiH₃", "length_ang": 2.392, "bond_order": 0.97, "charge": 0.45, "angle_from_the_leaving_atom": 85}, {"atoms": "Ge2–O4", "group": "OH₂", "length_ang": 2.036, "bond_order": 0.45, "charge": -0.68, "hydrogen_bonds_accepted": 0, "angle_from_the_leaving_atom": 174}, {"atoms": "Ge2–H16", "group": "H", "length_ang": 1.534, "bond_order": 0.95, "charge": -0.06, "angle_from_the_leaving_atom": 77}, {"atoms": "Ge2–H17", "group": "H", "length_ang": 1.525, "bond_order": 0.95, "charge": -0.06, "angle_from_the_leaving_atom": 89}], "other_changing_bonds": [{"atoms": "Si3–H28", "length_ang": 1.897, "bond_order": 0.47}, {"atoms": "O11–H28", "length_ang": 1.232, "bond_order": 0.4}]}, {"point": "the products' complex", "molecules": "H₃PO₄ + GeSiH₆O + SiH₄ + 3 H₂O", "free_energy_at_25_C_kJ_per_mol": {"ωB97M-V": 29.2, "PBE0-D3(BJ)": 42.0, "r²SCAN-D4": 36.4, "LC-ωPBE-D3(BJ)": 33.3, "ωB97M-V in C-PCM": 40.8}, "energy_without_thermal_terms_by_ωB97M-V_kJ_per_mol": -20.7, "centre": "Ge2", "centre's_charge": 0.65, "centre's_neighbours": [{"atoms": "Ge2–Si3", "group": "SiH₄, which leaves", "length_ang": 4.321, "bond_order": 0, "charge": 0.57}, {"atoms": "Ge2–Si1", "group": "SiH₃", "length_ang": 2.391, "bond_order": 0.98, "charge": 0.44}, {"atoms": "Ge2–O11", "group": "OH", "length_ang": 1.862, "bond_order": 0.68, "charge": -0.79, "hydrogen_bonds_accepted": 2}, {"atoms": "Ge2–H16", "group": "H", "length_ang": 1.539, "bond_order": 0.94, "charge": -0.09}, {"atoms": "Ge2–H17", "group": "H", "length_ang": 1.541, "bond_order": 0.95, "charge": -0.08}]}], "barrier": {"at_25_C_kJ_per_mol": {"ωB97M-V": 207.1, "PBE0-D3(BJ)": 201.9, "r²SCAN-D4": 195.4, "LC-ωPBE-D3(BJ)": 210.8, "ωB97M-V in C-PCM": 215.8}, "range_over_the_methods_kJ_per_mol": 20.4, "that_range_as_percent_of_ωB97M-V's_barrier": 10, "by_ωB97M-V_it_runs": "from the separate reactants to saddle 1", "its_parts_by_ωB97M-V_kJ_per_mol": {"energy_in_a_vacuum": 131.5, "the_continuum": 28.8, "zero_point_energy": -6.4, "thermal_enthalpy": 0.8, "minus_T_times_entropy": 52.4}, "the_same_rise_by_the_structures'_B3LYP-D4_kJ_per_mol": 208.0}, "rates": [{"celsius": 25, "barrier_by_ωB97M-V_kJ_per_mol": 207.1, "log10_of_the_rate_per_second_with_1_mol_per_L_of_etchant": {"ωB97M-V": -23.5, "PBE0-D3(BJ)": -22.6, "r²SCAN-D4": -21.4, "LC-ωPBE-D3(BJ)": -24.1, "ωB97M-V in C-PCM": -25.0}, "log10_of_the_dilute_rate_constant_from_the_separate_reactants_by_ωB97M-V_L_per_mol_s": -23.5}, {"celsius": 80, "barrier_by_ωB97M-V_kJ_per_mol": 217.4, "log10_of_the_rate_per_second_with_1_mol_per_L_of_etchant": {"ωB97M-V": -19.3, "PBE0-D3(BJ)": -18.5, "r²SCAN-D4": -17.6, "LC-ωPBE-D3(BJ)": -19.8, "ωB97M-V in C-PCM": -20.6}}, {"celsius": 160, "barrier_by_ωB97M-V_kJ_per_mol": 232.3, "log10_of_the_rate_per_second_with_1_mol_per_L_of_etchant": {"ωB97M-V": -15.1, "PBE0-D3(BJ)": -14.4, "r²SCAN-D4": -13.7, "LC-ωPBE-D3(BJ)": -15.5, "ωB97M-V in C-PCM": -16.1}}], "net_reaction": {"about": "That bond's reaction with the neutral reagent, between separate molecules in the continuum with no explicit water, each at 1 mol/L but for water, which is pure. Against eight measured equilibria, ωB97M-V's net reactions are 28 kJ/mol (109%) too favourable for the four in which HF replaces a borate's OH, and 6 (47%) off on average for the rest.", "smiles": "O + [SiH3][GeH2][SiH3] >> [OH][GeH2][SiH3] + [SiH4]", "free_energy_at_25_C_kJ_per_mol": {"ωB97M-V": -3.8, "PBE0-D3(BJ)": 12.1, "r²SCAN-D4": 2.0, "LC-ωPBE-D3(BJ)": 5.4, "CCSD(T)": 4.0, "ωB97M-V in C-PCM": -3.7}, "energy_without_thermal_terms_by_ωB97M-V_kJ_per_mol": 14.4}, "other_saddles_or_held_points": {"about": "These are the structures' own B3LYP-D4 energies, with no thermal terms, above the reactants' complex. None is on the paths above.", "list": [{"between": ["the products' complex", "an intermediate with the bond broken and a new group on the centre"], "is_a_saddle": true, "energy_kJ_per_mol": 175.7, "changing_bonds_ang": ["Si–H 2.02", "O–H 1.23", "O–H 1.50", "O–H 1.18", "O–H 1.11", "O–H 1.04"]}, {"between": ["the reactants' complex", "an intermediate with the bond broken and a new group on the centre"], "is_a_saddle": true, "energy_kJ_per_mol": 179.8, "changing_bonds_ang": ["Ge–Si 3.45", "Ge–O 1.97"]}, {"between": ["the reactants' complex", "an intermediate with the bond broken and a new group on the centre"], "is_a_saddle": true, "energy_kJ_per_mol": 181.4, "changing_bonds_ang": ["Ge–Si 3.58", "O–H 1.04", "O–H 1.49"]}, {"between": ["the products' complex", "an intermediate with the bond broken and a new group on the centre"], "is_a_saddle": true, "energy_kJ_per_mol": 182.9, "changing_bonds_ang": ["Si–H 2.08", "O–H 1.15", "O–H 1.27", "O–H 1.08"]}]}, "starts_in_the_search": 8906, "series": ["Ge–SiH₃, with H or SiH₃ on the centre, in which what changes is the number of SiH₃ groups on the centre", "Ge(SiH₃)–SiH₃, with H or OH on the centre, in which what changes is the number of OH groups on the centre", "Ge(SiH₃)–SiH₃, with H or F on the centre, in which what changes is the number of F groups on the centre", "MH₂ with two M′H₃ groups, one of which leaves, in which what changes is the elements M and M′", "GeH₂(SiH₃)–SiH₃ with each etchant"], "structures_ang": {"the separate cluster": ["Si -1.481 -1.152 -0.720", "Ge -0.502 0.791 0.270", "Si 1.864 0.550 0.514", "H -1.223 -2.344 0.131", "H -2.951 -0.991 -0.875", "H -0.888 -1.396 -2.061", "H -0.806 2.025 -0.609", "H -1.141 1.042 1.655", "H 2.465 1.764 1.126", "H 2.170 -0.618 1.382", "H 2.494 0.328 -0.813"], "the reactants' complex": ["Si 0.741 -0.858 2.993", "Ge 0.774 -2.859 1.680", "Si -0.838 -2.947 -0.087", "O -1.427 3.590 -0.030", "O 2.416 0.426 -0.512", "P 1.029 1.136 -0.577", "O 0.711 1.255 -2.117", "O 0.013 0.109 0.040", "O 1.047 2.448 0.127", "O 2.702 -1.884 -1.635", "O -2.343 1.072 0.537", "O -1.350 2.756 -2.642", "H -0.615 -0.256 3.014", "H 1.105 -1.198 4.397", "H 1.719 0.143 2.506", "H 0.517 -4.060 2.625", "H 2.194 -3.075 1.105", "H -1.307 -4.352 -0.247", "H -0.266 -2.514 -1.385", "H -2.024 -2.113 0.231", "H -0.484 3.336 0.129", "H -1.563 4.455 0.384", "H 2.502 -0.485 -0.961", "H -0.107 1.815 -2.348", "H -0.924 0.462 0.227", "H 1.922 -2.093 -2.175", "H 2.694 -2.552 -0.929", "H -2.189 2.036 0.385", "H -2.987 0.806 -0.137", "H -2.146 2.238 -2.839", "H -1.516 3.165 -1.759"], "saddle 1": ["Si 0.560 2.119 -0.092", "Ge 0.707 0.867 1.942", "Si 3.442 -0.177 0.799", "O -0.972 1.523 2.887", "O -1.354 -0.487 -0.372", "P -2.617 -0.525 0.439", "O -2.658 -1.994 1.085", "O -2.845 0.524 1.487", "O -3.900 -0.437 -0.519", "O 1.381 -1.355 -2.931", "O 0.996 -1.684 -0.341", "O -1.089 -0.201 -3.058", "H 1.498 3.262 0.045", "H 0.950 1.300 -1.257", "H -0.819 2.640 -0.245", "H 1.711 1.325 3.008", "H 0.254 -0.581 2.088", "H 4.079 -0.664 2.069", "H 4.312 -0.756 -0.283", "H 3.794 1.285 0.761", "H -1.783 1.167 2.361", "H -1.071 2.487 2.974", "H 0.078 -1.279 -0.267", "H -3.393 -2.136 1.706", "H 1.215 -1.624 -1.324", "H 1.388 -2.169 -3.457", "H 0.498 -0.935 -3.104", "H 1.809 -0.961 0.237", "H -3.868 -1.039 -1.282", "H -1.254 -0.239 -2.083", "H -1.050 0.744 -3.270"], "the products' complex": ["Si 1.878 -2.261 -0.689", "Ge 1.211 -1.050 -2.641", "Si -2.786 -0.410 -1.130", "O 3.188 1.697 -0.609", "O -0.736 2.217 2.251", "P 0.237 1.625 1.297", "O 0.700 0.165 1.649", "O 1.569 2.449 1.252", "O -0.387 1.594 -0.147", "O -1.194 -1.443 2.376", "O 1.103 0.729 -2.101", "O -2.849 0.630 2.965", "H 2.424 -3.561 -1.155", "H 0.726 -2.505 0.206", "H 2.939 -1.504 0.016", "H -0.175 -1.401 -3.210", "H 2.265 -1.047 -3.765", "H -3.816 -1.347 -1.650", "H -2.379 0.504 -2.223", "H -1.623 -1.190 -0.657", "H 3.731 0.944 -0.325", "H 2.521 1.314 -1.232", "H -2.147 1.276 2.705", "H -0.034 -0.493 1.917", "H 2.252 2.155 0.549", "H -3.371 0.367 -0.012", "H -1.886 -0.782 2.644", "H 0.187 1.216 -0.891", "H 0.938 1.323 -2.851", "H -0.962 -1.919 3.188", "H -3.525 0.708 2.275"]}, "run_times": ["search by a learned potential (OrbMol-v2) plus a model of solvation (31 atoms): 736 s on 32 vCPUs (AMD EPYC).", "convergence of saddles, with the descents to their ends, by B3LYP-D4 in C-PCM water, in PySCF, 5 runs (31 atoms): 685 to 1,415 s each on 16 vCPUs (AMD EPYC, Intel Xeon).", "relaxation of the lowest candidates by B3LYP-D4 in C-PCM water, in PySCF, 2 runs (31 atoms): 625 to 841 s each on 16 vCPUs (AMD EPYC).", "vibrations by B3LYP-D4 in C-PCM water, in PySCF, 3 runs (31 atoms): 898 to 1,076 s each on 32 vCPUs (AMD EPYC).", "def2-TZVPD single points in PySCF, in four functionals in SMD water, and in ωB97M-V also in C-PCM and a vacuum, 7 runs (31 atoms): 779 to 1,112 s each on 8 vCPUs (AMD EPYC, Intel Xeon).", "search by a learned potential (OrbMol-v2) plus a model of solvation, 2 runs (11 to 20 atoms): 19 to 636 s each on 16 vCPUs (AMD EPYC, Intel Xeon).", "relaxation of the lowest candidates by B3LYP-D4 in C-PCM water, in PySCF, 4 runs (3 to 11 atoms): 15 to 50 s each on 4 vCPUs (AMD EPYC).", "vibrations by B3LYP-D4 in C-PCM water, in PySCF, 4 runs (3 to 11 atoms): 7 to 152 s each on 4 vCPUs (AMD EPYC).", "relaxation of the lowest candidates by B3LYP-D4 in C-PCM water, in PySCF (20 atoms): 182 s on 8 vCPUs (AMD EPYC).", "vibrations by B3LYP-D4 in C-PCM water, in PySCF (20 atoms): 343 s on 16 vCPUs (AMD EPYC).", "search by a learned potential (OrbMol-v2) plus a model of solvation, 3 runs (3 to 9 atoms): 10 to 30 s each on 4 vCPUs (AMD EPYC).", "def2-TZVPD single points in PySCF, in four functionals in SMD water, and in ωB97M-V also in C-PCM and a vacuum, 5 runs (3 to 20 atoms): 18 to 464 s each on 4 vCPUs (AMD EPYC, Intel Xeon)."]}